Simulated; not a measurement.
{"subject": "A step of wet etching: the Si–N bond of Si(NHSiH₃)₂(NH₂)–NH₂, attacked in water by HF with H₃PO₄, with 3 further water molecules", "context": "The cluster is a free molecule that stands for one site of silicon nitride, with no lattice to hold it. The etchant is met in hot phosphoric acid with a fluoride. Clusters and etchants are crossed systematically, so this needn't be a workable etch, and one step's rate isn't a film's etch rate.", "cluster_smiles": "N[Si:1](N[SiH3])(N[SiH3])[NH2:2]", "etchant_smiles": "[FH:3].OP(O)(O)=O", "numbered_atoms": "1 is the centre, 2 leaves it, and 3 or an atom like it attacks. Protons on N, O, S and halogens are free to move, so the names are of the starting forms.", "total_charge": 0, "method": {"search": "A learned potential (OrbMol-v2), with a correction for the solvent that we fitted to DFT, searched at random for the complexes, intermediates and saddles, with protons passing directly or by way of the other molecules. It kept only paths on which the named etchant breaks the named bond, though a water may bind the centre too, and which leave the cluster's other bonds whole. So an attack by another of the molecules, on another bond or on a capping group may be faster. Most of that search ran on a quicker network that we taught to copy the potential, which then refined the lowest. All structures are closed shells, so no path by way of radicals, or of the solid's own electrons and holes, was searched.", "structures_and_vibrations": "B3LYP-D4 in PySCF, in a C-PCM continuum of water with SMD's radii (but at least 2 Å for metals), then converged the lowest candidates, followed each saddle downhill to both its ends by relaxations in short steps, and gave the vibrations, by differences of its forces. Its basis is def2-SVP on H to F, and def2-TZVP on heavier atoms without the main groups' f functions, with diffuse functions on N, chalcogens and halogens. Every structure, vibration and energy here is from DFT or beyond. ", "energies": "Final energies are single points by PySCF, in the def2-TZVPD basis with density fitting, in SMD's continuum of water at 25 °C, with SMD18's radii for Br and I and at least 2 Å for each metal. Elements past Kr have def2's scalar-relativistic core potentials, and there is no other relativity, no spin–orbit coupling and no counterpoise correction. The second continuum is C-PCM, with 1.2 times the van der Waals radii (1.32 Å for H, and at least 2.4 Å for metals) and no surface tensions. The values in a vacuum are on the same structures. There most ions with two or more negative charges don't bind their last electrons, which only the basis holds in. CCSD(T) is a composite estimate of its basis limit in a vacuum, with ωB97M-V's solvation energy added: Hartree–Fock in quadruple zeta, MP2's correlation extrapolated from triple and quadruple zeta (both by PySCF), and Psi4's DLPNO-CCSD(T) less its local MP2 in triple zeta, with its normal cut-offs, but for a tight one on pairs and looser ones on triples. The bases are jun-cc-pV(n+d)Z for H, B to F and Al to Cl, cc-pwCVnZ for the d block, and aug-cc-pwCVnZ less its highest diffuse shell for the heavier p block, with core potentials from Cu on. The d block's outer cores and the heavier p block's d shells are correlated, and other cores are frozen. On 14 small reactions of ours, the local approximation was 0.014 eV (0.6% of their mean size) from canonical CCSD(T) on average, and at most 0.04 eV (3%), and bound every complex a little too weakly.", "charges_and_bond_orders": "Charges, Wiberg's bond orders (both in intrinsic atomic orbitals) and frontier levels are ωB97M-V's in SMD. Atoms are numbered by their lines in that point's own structure, and angles are in degrees.", "free_energies": "A free energy adds to each method's energy the zero-point and thermal terms of a rigid rotor and harmonic oscillator, with Grimme's free-rotor entropy for soft modes, at 1 mol/L. Each state is the lowest arrangement that was found for it, with no symmetry number or entropy of conformers, so values are for one bond. Changes of conformer and of hydrogen bonds, the moves of protons away from an intermediate's centre or within the reactants' and products' complexes, and a metal's uptake of water are all taken to be fast.", "barriers_and_rates": "The barrier is the largest rise in free energy along the path, from the separate reactants, their complex, or any intermediate that is reached before that rise's top. B3LYP-D4, with estimated thermal terms, judges which minima off the path are so reached. But where such a minimum seemed deep enough to raise the barrier, and its way in lay within about 30 kJ/mol of that top, ωB97M-V at 25 °C settles it for all methods. Every method's barrier is along the path that is lowest by ωB97M-V, which needn't be its own lowest. Rates are Eyring's, with no tunnelling or recrossing. The continuum is that of pure water at 25 °C at every temperature, which is a rough stand-in for a hot or concentrated bath, and its own entropy is counted in the energy. Bringing molecules together costs a gas's entropy here, so a barrier from the separate reactants probably grows too fast with temperature, by roughly 15 kJ/mol in 100 K, and these rates give no reliable activation energy."}, "known_errors": "These calculations missed their check against measurements, in every method. On 31 measured rates of molecules in water, ωB97M-V's barriers are 13 kJ/mol (17%) off on average, which is over a hundredfold in rate. It orders 49 of 53 clearly different pairs of molecules' rates rightly, but its differences are about as far off as the measured ones are large. Against 19 etch rates of Si, Ge and their compounds, each taken as one site's barrier, it's 27 kJ/mol (30%) off, and orders only 16 of 21 clear pairs rightly, so it doesn't predict selectivities. Its 22 activation energies are 30 kJ/mol (51%) too low on average. No molecule tested an oxidation, fluoride's attack on Si, or any bond of Si or Ge but Si–O, and nothing tested HfO₂, ZrO₂, a low-k film or any III–V compound but AlN. For Si–N bonds, ωB97M-V's barriers are 38 kJ/mol (40%) too low on average against six etch rates of silicon nitride, and they wrongly make it faster than silica in dilute HF. In our own tests, three new searches in place of the one, with an earlier and less thorough way of following them up, moved 102 barriers by 4 kJ/mol (6%) on average, 13 of them by over 10, and by at most 26. Converging and vibrating the structures again in a triple-zeta basis on every atom moved 21 smaller cases' barriers by 1.2 kJ/mol (1.4%) on average, and by at most 4. The forces leave out the grid's response. Adding it, on a finer grid, moved 34 structures' free energies by 0.3 kJ/mol on average (0.4% of a typical barrier), and by at most 3.", "separate_reactants": {"about": "The zero of every level is the cluster alone at 1 mol/L, and the etchant together with its waters at 1 mol/L, each in the continuum. That leaves out the coming together of HF and H₃PO₄ from a dilute bath, whose free energy is +3 kJ/mol by ωB97M-V at 1 mol/L, from three waters round each.", "cluster": {"centre": "Si2", "centre's_charge": 1.74, "centre's_neighbours": [{"atoms": "Si2–N3", "group": "NH₂, which leaves", "length_ang": 1.723, "bond_order": 0.78, "charge": -1.05, "hydrogen_bonds_accepted": 0}, {"atoms": "Si2–N1", "group": "NH₂", "length_ang": 1.717, "bond_order": 0.82, "charge": -1.05, "hydrogen_bonds_accepted": 0, "angle_from_the_leaving_atom": 124}, {"atoms": "Si2–N4", "group": "NH(Si)", "length_ang": 1.727, "bond_order": 0.76, "charge": -1.2, "hydrogen_bonds_accepted": 0, "angle_from_the_leaving_atom": 103}, {"atoms": "Si2–N6", "group": "NH(Si)", "length_ang": 1.727, "bond_order": 0.76, "charge": -1.2, "hydrogen_bonds_accepted": 0, "angle_from_the_leaving_atom": 103}], "highest_filled_eV": -9.36, "lowest_empty_eV": 0.837}, "etchant_with_its_waters": {"molecules": "H₃PO₄ + HF + 3 H₂O", "highest_filled_eV": -11.449}}, "mechanism": "associative: the centre takes a new group, and the bond breaks afterwards", "lowest_path_found": [{"point": "the reactants' complex", "molecules": "Si₃H₁₄N₄²⁺ + H₂PO₄⁻ + F⁻ + 3 H₂O", "free_energy_at_25_C_kJ_per_mol": {"ωB97M-V": -2.6, "PBE0-D3(BJ)": -15.8, "r²SCAN-D4": -14.4, "LC-ωPBE-D3(BJ)": -13.8, "ωB97M-V in C-PCM": 16.0}, "energy_without_thermal_terms_by_ωB97M-V_kJ_per_mol": -81.6, "centre": "Si2", "centre's_charge": 1.8, "centre's_neighbours": [{"atoms": "Si2–N7", "group": "NH₃, which leaves", "length_ang": 1.805, "bond_order": 0.61, "charge": -0.82, "hydrogen_bonds_accepted": 0}, {"atoms": "Si2–N1", "group": "NH₃", "length_ang": 1.805, "bond_order": 0.62, "charge": -0.82, "hydrogen_bonds_accepted": 0, "angle_from_the_leaving_atom": 101}, {"atoms": "Si2–N3", "group": "NH(Si)", "length_ang": 1.681, "bond_order": 0.89, "charge": -1.18, "hydrogen_bonds_accepted": 0, "angle_from_the_leaving_atom": 113}, {"atoms": "Si2–N5", "group": "NH(Si)", "length_ang": 1.681, "bond_order": 0.89, "charge": -1.18, "hydrogen_bonds_accepted": 0, "angle_from_the_leaving_atom": 107}]}, {"point": "saddle 1", "what": "Between the two ends of its descents, Si2–F8 forms.", "unstable_mode_per_cm": "34i", "that_mode_mostly_changes": ["Si2–F8"], "free_energy_at_25_C_kJ_per_mol": {"ωB97M-V": 6.8, "PBE0-D3(BJ)": 3.1, "r²SCAN-D4": -2.0, "LC-ωPBE-D3(BJ)": 1.8, "ωB97M-V in C-PCM": 28.4}, "energy_without_thermal_terms_by_ωB97M-V_kJ_per_mol": -81.1, "centre": "Si2", "centre's_charge": 1.8, "centre's_neighbours": [{"atoms": "Si2–N7", "group": "NH₃, which leaves", "length_ang": 1.814, "bond_order": 0.61, "charge": -0.8, "hydrogen_bonds_accepted": 0}, {"atoms": "Si2–N1", "group": "NH₃", "length_ang": 1.819, "bond_order": 0.59, "charge": -0.8, "hydrogen_bonds_accepted": 0, "angle_from_the_leaving_atom": 105}, {"atoms": "Si2–N3", "group": "NH(Si)", "length_ang": 1.697, "bond_order": 0.85, "charge": -1.18, "hydrogen_bonds_accepted": 0, "angle_from_the_leaving_atom": 106}, {"atoms": "Si2–N5", "group": "NH(Si)", "length_ang": 1.679, "bond_order": 0.91, "charge": -1.16, "hydrogen_bonds_accepted": 0, "angle_from_the_leaving_atom": 116}, {"atoms": "Si2–F8", "group": "F", "length_ang": 2.665, "bond_order": 0.07, "charge": -0.68, "hydrogen_bonds_accepted": 2, "angle_from_the_leaving_atom": 72}]}, {"point": "intermediate 1", "what": "an adduct", "molecules": "Si₃H₁₄N₄F⁺ + H₂PO₄⁻ + 3 H₂O", "free_energy_at_25_C_kJ_per_mol": {"ωB97M-V": -75.7, "PBE0-D3(BJ)": -77.2, "r²SCAN-D4": -82.1, "LC-ωPBE-D3(BJ)": -80.7, "ωB97M-V in C-PCM": -62.4}, "energy_without_thermal_terms_by_ωB97M-V_kJ_per_mol": -167.6, "centre": "Si2", "centre's_charge": 1.78, "centre's_neighbours": [{"atoms": "Si2–N7", "group": "NH₃, which leaves", "length_ang": 1.866, "bond_order": 0.54, "charge": -0.78, "hydrogen_bonds_accepted": 0}, {"atoms": "Si2–N1", "group": "NH₃", "length_ang": 1.96, "bond_order": 0.47, "charge": -0.77, "hydrogen_bonds_accepted": 0, "angle_from_the_leaving_atom": 88}, {"atoms": "Si2–N3", "group": "NH(Si)", "length_ang": 1.713, "bond_order": 0.82, "charge": -1.17, "hydrogen_bonds_accepted": 0, "angle_from_the_leaving_atom": 116}, {"atoms": "Si2–N5", "group": "NH(Si)", "length_ang": 1.743, "bond_order": 0.76, "charge": -1.16, "hydrogen_bonds_accepted": 1, "angle_from_the_leaving_atom": 116}, {"atoms": "Si2–F8", "group": "F", "length_ang": 1.714, "bond_order": 0.47, "charge": -0.62, "hydrogen_bonds_accepted": 0, "angle_from_the_leaving_atom": 87}]}, {"point": "saddle 2", "what": "Between the two ends of its descents, Si2–N7 breaks.", "unstable_mode_per_cm": "66i", "that_mode_mostly_changes": ["Si2–N7"], "free_energy_at_25_C_kJ_per_mol": {"ωB97M-V": -38.4, "PBE0-D3(BJ)": -34.0, "r²SCAN-D4": -39.0, "LC-ωPBE-D3(BJ)": -35.8, "ωB97M-V in C-PCM": -29.3}, "energy_without_thermal_terms_by_ωB97M-V_kJ_per_mol": -109.8, "centre": "Si2", "centre's_charge": 1.89, "centre's_neighbours": [{"atoms": "Si2–N7", "group": "NH₃, which leaves", "length_ang": 3.168, "bond_order": 0.04, "charge": -0.87, "hydrogen_bonds_accepted": 1}, {"atoms": "Si2–N1", "group": "NH₃", "length_ang": 1.815, "bond_order": 0.58, "charge": -0.81, "hydrogen_bonds_accepted": 0, "angle_from_the_leaving_atom": 75}, {"atoms": "Si2–N3", "group": "NH(Si)", "length_ang": 1.686, "bond_order": 0.85, "charge": -1.19, "hydrogen_bonds_accepted": 0, "angle_from_the_leaving_atom": 81}, {"atoms": "Si2–N5", "group": "NH(Si)", "length_ang": 1.68, "bond_order": 0.85, "charge": -1.2, "hydrogen_bonds_accepted": 0, "angle_from_the_leaving_atom": 70}, {"atoms": "Si2–F8", "group": "F", "length_ang": 1.621, "bond_order": 0.62, "charge": -0.58, "hydrogen_bonds_accepted": 0, "angle_from_the_leaving_atom": 170}]}, {"point": "the products' complex", "molecules": "Si₃H₁₀N₃F + H₂PO₄⁻ + NH₄⁺ + 3 H₂O", "free_energy_at_25_C_kJ_per_mol": {"ωB97M-V": -85.8, "PBE0-D3(BJ)": -91.8, "r²SCAN-D4": -93.3, "LC-ωPBE-D3(BJ)": -86.8, "ωB97M-V in C-PCM": -74.9}, "energy_without_thermal_terms_by_ωB97M-V_kJ_per_mol": -161.8, "centre": "Si2", "centre's_charge": 1.85, "centre's_neighbours": [{"atoms": "Si2–N7", "group": "NH₄, which leaves", "length_ang": 5.837, "bond_order": 0, "charge": -0.62, "hydrogen_bonds_accepted": 0}, {"atoms": "Si2–N1", "group": "NH₂", "length_ang": 1.719, "bond_order": 0.79, "charge": -1.0, "hydrogen_bonds_accepted": 1}, {"atoms": "Si2–N3", "group": "NH(Si)", "length_ang": 1.701, "bond_order": 0.81, "charge": -1.2, "hydrogen_bonds_accepted": 0}, {"atoms": "Si2–N5", "group": "NH(Si)", "length_ang": 1.714, "bond_order": 0.77, "charge": -1.2, "hydrogen_bonds_accepted": 1}, {"atoms": "Si2–F8", "group": "F", "length_ang": 1.628, "bond_order": 0.61, "charge": -0.58, "hydrogen_bonds_accepted": 0}]}], "barrier": {"at_25_C_kJ_per_mol": {"ωB97M-V": 37.4, "PBE0-D3(BJ)": 43.2, "r²SCAN-D4": 43.1, "LC-ωPBE-D3(BJ)": 44.9, "ωB97M-V in C-PCM": 33.0}, "range_over_the_methods_kJ_per_mol": 11.9, "that_range_as_percent_of_ωB97M-V's_barrier": 32, "by_ωB97M-V_it_runs": "from intermediate 1 to saddle 2", "its_parts_by_ωB97M-V_kJ_per_mol": {"energy_in_a_vacuum": -17.1, "the_continuum": 74.9, "zero_point_energy": -15.5, "thermal_enthalpy": 4.7, "minus_T_times_entropy": -9.6}, "the_same_rise_by_the_structures'_B3LYP-D4_kJ_per_mol": 40.7}, "rates": [{"celsius": 25, "barrier_by_ωB97M-V_kJ_per_mol": 37.4, "log10_of_the_rate_per_second_with_1_mol_per_L_of_etchant_with_its_parts_together": {"ωB97M-V": 6.2, "PBE0-D3(BJ)": 5.2, "r²SCAN-D4": 5.2, "LC-ωPBE-D3(BJ)": 4.9, "ωB97M-V in C-PCM": 7.0}}, {"celsius": 80, "barrier_by_ωB97M-V_kJ_per_mol": 35.9, "log10_of_the_rate_per_second_with_1_mol_per_L_of_etchant_with_its_parts_together": {"ωB97M-V": 7.6, "PBE0-D3(BJ)": 6.7, "r²SCAN-D4": 6.7, "LC-ωPBE-D3(BJ)": 6.4, "ωB97M-V in C-PCM": 6.9}}, {"celsius": 160, "barrier_by_ωB97M-V_kJ_per_mol": 37.3, "log10_of_the_rate_per_second_with_1_mol_per_L_of_etchant_with_its_parts_together": {"ωB97M-V": 8.5, "PBE0-D3(BJ)": 8.2, "r²SCAN-D4": 8.2, "LC-ωPBE-D3(BJ)": 8.0, "ωB97M-V in C-PCM": 5.9}}], "another_path": {"mechanism": "associative: the centre takes a new group, and the bond breaks afterwards", "points": ["the reactants' complex", "saddle 1", "intermediate 1", {"point": "saddle 3", "what": "Between the two ends of its descents, Si2–O15 forms.", "unstable_mode_per_cm": "80i", "that_mode_mostly_changes": ["Si2–O15"], "free_energy_at_25_C_kJ_per_mol": {"ωB97M-V": -37.4, "PBE0-D3(BJ)": -31.4, "r²SCAN-D4": -39.2, "LC-ωPBE-D3(BJ)": -38.2, "ωB97M-V in C-PCM": -27.0}, "energy_without_thermal_terms_by_ωB97M-V_kJ_per_mol": -125.0, "centre": "Si2", "centre's_charge": 1.79, "centre's_neighbours": [{"atoms": "Si2–N7", "group": "NH₃, which leaves", "length_ang": 1.945, "bond_order": 0.46, "charge": -0.75, "hydrogen_bonds_accepted": 0}, {"atoms": "Si2–N1", "group": "NH₃", "length_ang": 1.935, "bond_order": 0.48, "charge": -0.76, "hydrogen_bonds_accepted": 0, "angle_from_the_leaving_atom": 161}, {"atoms": "Si2–N3", "group": "NH(Si)", "length_ang": 1.731, "bond_order": 0.73, "charge": -1.2, "hydrogen_bonds_accepted": 0, "angle_from_the_leaving_atom": 99}, {"atoms": "Si2–N5", "group": "NH(Si)", "length_ang": 1.748, "bond_order": 0.74, "charge": -1.17, "hydrogen_bonds_accepted": 0, "angle_from_the_leaving_atom": 92}, {"atoms": "Si2–F8", "group": "F", "length_ang": 1.672, "bond_order": 0.55, "charge": -0.61, "hydrogen_bonds_accepted": 0, "angle_from_the_leaving_atom": 84}, {"atoms": "Si2–O15", "group": "OH₂", "length_ang": 2.704, "bond_order": 0.1, "charge": -0.8, "hydrogen_bonds_accepted": 0, "angle_from_the_leaving_atom": 74}]}, {"point": "intermediate 2", "what": "an adduct", "molecules": "Si₃H₁₆N₄OF⁺ + H₂PO₄⁻ + 2 H₂O", "free_energy_at_25_C_kJ_per_mol": {"ωB97M-V": -54.4, "PBE0-D3(BJ)": -53.0, "r²SCAN-D4": -61.2, "LC-ωPBE-D3(BJ)": -61.4, "ωB97M-V in C-PCM": -39.7}, "energy_without_thermal_terms_by_ωB97M-V_kJ_per_mol": -147.4, "centre": "Si2", "centre's_charge": 1.75, "centre's_neighbours": [{"atoms": "Si2–N7", "group": "NH₃, which leaves", "length_ang": 1.964, "bond_order": 0.45, "charge": -0.75, "hydrogen_bonds_accepted": 0}, {"atoms": "Si2–N1", "group": "NH₃", "length_ang": 1.955, "bond_order": 0.46, "charge": -0.75, "hydrogen_bonds_accepted": 0, "angle_from_the_leaving_atom": 172}, {"atoms": "Si2–N3", "group": "NH(Si)", "length_ang": 1.784, "bond_order": 0.67, "charge": -1.18, "hydrogen_bonds_accepted": 0, "angle_from_the_leaving_atom": 93}, {"atoms": "Si2–N5", "group": "NH(Si)", "length_ang": 1.824, "bond_order": 0.63, "charge": -1.15, "hydrogen_bonds_accepted": 1, "angle_from_the_leaving_atom": 91}, {"atoms": "Si2–F8", "group": "F", "length_ang": 1.714, "bond_order": 0.49, "charge": -0.63, "hydrogen_bonds_accepted": 0, "angle_from_the_leaving_atom": 86}, {"atoms": "Si2–O15", "group": "OH₂", "length_ang": 1.892, "bond_order": 0.42, "charge": -0.71, "hydrogen_bonds_accepted": 0, "angle_from_the_leaving_atom": 86}]}, {"point": "saddle 4", "what": "Between the two ends of its descents, H32 moves from O12 to N3 and H36 moves from O15 to O9.", "unstable_mode_per_cm": "707i", "that_mode_mostly_changes": ["N3–H32", "O12–H32"], "free_energy_at_25_C_kJ_per_mol": {"ωB97M-V": -53.1, "PBE0-D3(BJ)": -54.4, "r²SCAN-D4": -65.4, "LC-ωPBE-D3(BJ)": -64.4, "ωB97M-V in C-PCM": -31.3}, "energy_without_thermal_terms_by_ωB97M-V_kJ_per_mol": -131.0, "centre": "Si2", "centre's_charge": 1.75, "centre's_neighbours": [{"atoms": "Si2–N7", "group": "NH₃, which leaves", "length_ang": 2.01, "bond_order": 0.43, "charge": -0.75, "hydrogen_bonds_accepted": 0}, {"atoms": "Si2–N1", "group": "NH₃", "length_ang": 1.978, "bond_order": 0.46, "charge": -0.75, "hydrogen_bonds_accepted": 0, "angle_from_the_leaving_atom": 82}, {"atoms": "Si2–N3", "group": "NH(Si)", "length_ang": 1.854, "bond_order": 0.58, "charge": -1.08, "hydrogen_bonds_accepted": 1, "angle_from_the_leaving_atom": 170}, {"atoms": "Si2–N5", "group": "NH(Si)", "length_ang": 1.781, "bond_order": 0.66, "charge": -1.18, "hydrogen_bonds_accepted": 0, "angle_from_the_leaving_atom": 91}, {"atoms": "Si2–F8", "group": "F", "length_ang": 1.701, "bond_order": 0.5, "charge": -0.63, "hydrogen_bonds_accepted": 0, "angle_from_the_leaving_atom": 88}, {"atoms": "Si2–O15", "group": "OH₂", "length_ang": 1.823, "bond_order": 0.47, "charge": -0.73, "hydrogen_bonds_accepted": 0, "angle_from_the_leaving_atom": 87}], "other_changing_bonds": [{"atoms": "N3–H32", "length_ang": 1.396, "bond_order": 0.34}, {"atoms": "O9–H36", "length_ang": 1.463, "bond_order": 0.22}, {"atoms": "O12–H32", "length_ang": 1.144, "bond_order": 0.5}, {"atoms": "O15–H36", "length_ang": 1.041, "bond_order": 0.61}], "other_imaginary_modes_counted_as_real_per_cm": ["43i", "21i"]}, {"point": "intermediate 3", "what": "an adduct", "molecules": "Si₃H₁₆N₄OF⁺ + H₂PO₄⁻ + 2 H₂O", "free_energy_at_25_C_kJ_per_mol": {"ωB97M-V": -86.9, "PBE0-D3(BJ)": -82.5, "r²SCAN-D4": -90.9, "LC-ωPBE-D3(BJ)": -92.5, "ωB97M-V in C-PCM": -68.6}, "energy_without_thermal_terms_by_ωB97M-V_kJ_per_mol": -188.3, "centre": "Si2", "centre's_charge": 1.76, "centre's_neighbours": [{"atoms": "Si2–N7", "group": "NH₃, which leaves", "length_ang": 1.961, "bond_order": 0.46, "charge": -0.75, "hydrogen_bonds_accepted": 0}, {"atoms": "Si2–N1", "group": "NH₃", "length_ang": 1.967, "bond_order": 0.45, "charge": -0.74, "hydrogen_bonds_accepted": 0, "angle_from_the_leaving_atom": 174}, {"atoms": "Si2–N3", "group": "NH(Si)", "length_ang": 1.772, "bond_order": 0.67, "charge": -1.19, "hydrogen_bonds_accepted": 0, "angle_from_the_leaving_atom": 93}, {"atoms": "Si2–N5", "group": "NH₂(Si)", "length_ang": 2.005, "bond_order": 0.44, "charge": -0.93, "hydrogen_bonds_accepted": 0, "angle_from_the_leaving_atom": 88}, {"atoms": "Si2–F8", "group": "F", "length_ang": 1.713, "bond_order": 0.49, "charge": -0.63, "hydrogen_bonds_accepted": 0, "angle_from_the_leaving_atom": 88}, {"atoms": "Si2–O15", "group": "OH", "length_ang": 1.725, "bond_order": 0.59, "charge": -0.88, "hydrogen_bonds_accepted": 1, "angle_from_the_leaving_atom": 93}]}, {"point": "saddle 5", "what": "Between the two ends of its descents, Si2–N7 breaks.", "unstable_mode_per_cm": "55i", "that_mode_mostly_changes": ["Si2–N7"], "free_energy_at_25_C_kJ_per_mol": {"ωB97M-V": -45.7, "PBE0-D3(BJ)": -39.7, "r²SCAN-D4": -48.9, "LC-ωPBE-D3(BJ)": -45.3, "ωB97M-V in C-PCM": -29.2}, "energy_without_thermal_terms_by_ωB97M-V_kJ_per_mol": -133.7, "centre": "Si2", "centre's_charge": 1.82, "centre's_neighbours": [{"atoms": "Si2–N7", "group": "NH₃, which leaves", "length_ang": 3.001, "bond_order": 0.08, "charge": -0.84, "hydrogen_bonds_accepted": 0}, {"atoms": "Si2–N1", "group": "NH₃", "length_ang": 1.896, "bond_order": 0.52, "charge": -0.76, "hydrogen_bonds_accepted": 0, "angle_from_the_leaving_atom": 78}, {"atoms": "Si2–N3", "group": "NH(Si)", "length_ang": 1.755, "bond_order": 0.71, "charge": -1.17, "hydrogen_bonds_accepted": 1, "angle_from_the_leaving_atom": 174}, {"atoms": "Si2–N5", "group": "NH₂(Si)", "length_ang": 1.969, "bond_order": 0.47, "charge": -0.92, "hydrogen_bonds_accepted": 0, "angle_from_the_leaving_atom": 89}, {"atoms": "Si2–F8", "group": "F", "length_ang": 1.656, "bond_order": 0.56, "charge": -0.6, "hydrogen_bonds_accepted": 0, "angle_from_the_leaving_atom": 71}, {"atoms": "Si2–O15", "group": "OH", "length_ang": 1.668, "bond_order": 0.71, "charge": -0.88, "hydrogen_bonds_accepted": 1, "angle_from_the_leaving_atom": 75}]}, "the products' complex"], "barrier_at_25_C_kJ_per_mol": {"ωB97M-V": 41.3, "PBE0-D3(BJ)": 45.9, "r²SCAN-D4": 42.8, "LC-ωPBE-D3(BJ)": 48.0, "ωB97M-V in C-PCM": 39.4}}, "other_minima": [{"point": "intermediate 4", "what": "an adduct", "molecules": "Si₃H₁₇N₄OF²⁺ + HPO₄²⁻ + 2 H₂O", "free_energy_at_25_C_kJ_per_mol": {"ωB97M-V": -81.7, "PBE0-D3(BJ)": -82.0, "r²SCAN-D4": -87.2, "LC-ωPBE-D3(BJ)": -93.3, "ωB97M-V in C-PCM": -53.4}, "energy_without_thermal_terms_by_ωB97M-V_kJ_per_mol": -184.8, "centre": "Si2", "centre's_charge": 1.77, "centre's_neighbours": [{"atoms": "Si2–N7", "group": "NH₃, which leaves", "length_ang": 1.931, "bond_order": 0.51, "charge": -0.77, "hydrogen_bonds_accepted": 0}, {"atoms": "Si2–N1", "group": "NH₃", "length_ang": 1.948, "bond_order": 0.48, "charge": -0.76, "hydrogen_bonds_accepted": 0, "angle_from_the_leaving_atom": 87}, {"atoms": "Si2–N3", "group": "NH₂(Si)", "length_ang": 1.946, "bond_order": 0.48, "charge": -0.94, "hydrogen_bonds_accepted": 0, "angle_from_the_leaving_atom": 88}, {"atoms": "Si2–N5", "group": "NH₂(Si)", "length_ang": 1.918, "bond_order": 0.5, "charge": -0.95, "hydrogen_bonds_accepted": 0, "angle_from_the_leaving_atom": 89}, {"atoms": "Si2–F8", "group": "F", "length_ang": 1.695, "bond_order": 0.51, "charge": -0.62, "hydrogen_bonds_accepted": 0, "angle_from_the_leaving_atom": 88}, {"atoms": "Si2–O15", "group": "OH", "length_ang": 1.705, "bond_order": 0.63, "charge": -0.92, "hydrogen_bonds_accepted": 0, "angle_from_the_leaving_atom": 177}]}, {"point": "intermediate 5", "what": "an adduct", "molecules": "Si₃H₁₅N₄F²⁺ + HPO₄²⁻ + 3 H₂O", "free_energy_at_25_C_kJ_per_mol": {"ωB97M-V": -38.4, "PBE0-D3(BJ)": -48.1, "r²SCAN-D4": -52.2, "LC-ωPBE-D3(BJ)": -48.6, "ωB97M-V in C-PCM": -22.7}, "energy_without_thermal_terms_by_ωB97M-V_kJ_per_mol": -128.6, "centre": "Si2", "centre's_charge": 1.8, "centre's_neighbours": [{"atoms": "Si2–N7", "group": "NH₃, which leaves", "length_ang": 1.933, "bond_order": 0.5, "charge": -0.79, "hydrogen_bonds_accepted": 0}, {"atoms": "Si2–N1", "group": "NH₃", "length_ang": 1.841, "bond_order": 0.59, "charge": -0.8, "hydrogen_bonds_accepted": 0, "angle_from_the_leaving_atom": 88}, {"atoms": "Si2–N3", "group": "NH(Si)", "length_ang": 1.699, "bond_order": 0.87, "charge": -1.16, "hydrogen_bonds_accepted": 0, "angle_from_the_leaving_atom": 93}, {"atoms": "Si2–N5", "group": "NH₂(Si)", "length_ang": 1.841, "bond_order": 0.59, "charge": -0.98, "hydrogen_bonds_accepted": 0, "angle_from_the_leaving_atom": 89}, {"atoms": "Si2–F8", "group": "F", "length_ang": 1.7, "bond_order": 0.49, "charge": -0.61, "hydrogen_bonds_accepted": 0, "angle_from_the_leaving_atom": 173}]}], "ways_into_side_wells": [{"from": "intermediate 1", "to": "an adduct", "point": "saddle 6", "what": "Between the two ends of its descents, Si2–O13 forms and H36 moves from O11 to N5.", "unstable_mode_per_cm": "74i", "that_mode_mostly_changes": ["Si2–O13"], "free_energy_at_25_C_kJ_per_mol": {"ωB97M-V": -25.7, "PBE0-D3(BJ)": -26.8, "r²SCAN-D4": -31.1, "LC-ωPBE-D3(BJ)": -31.1, "ωB97M-V in C-PCM": -9.7}, "energy_without_thermal_terms_by_ωB97M-V_kJ_per_mol": -117.4, "centre": "Si2", "centre's_charge": 1.79, "centre's_neighbours": [{"atoms": "Si2–N7", "group": "NH₃, which leaves", "length_ang": 1.964, "bond_order": 0.48, "charge": -0.76, "hydrogen_bonds_accepted": 0}, {"atoms": "Si2–N1", "group": "NH₃", "length_ang": 1.928, "bond_order": 0.5, "charge": -0.76, "hydrogen_bonds_accepted": 0, "angle_from_the_leaving_atom": 83}, {"atoms": "Si2–N3", "group": "NH(Si)", "length_ang": 1.769, "bond_order": 0.67, "charge": -1.18, "hydrogen_bonds_accepted": 0, "angle_from_the_leaving_atom": 169}, {"atoms": "Si2–N5", "group": "NH(Si)", "length_ang": 1.759, "bond_order": 0.75, "charge": -1.14, "hydrogen_bonds_accepted": 1, "angle_from_the_leaving_atom": 88}, {"atoms": "Si2–F8", "group": "F", "length_ang": 1.641, "bond_order": 0.58, "charge": -0.6, "hydrogen_bonds_accepted": 0, "angle_from_the_leaving_atom": 91}, {"atoms": "Si2–O13", "group": "O(P)", "length_ang": 2.814, "bond_order": 0.07, "charge": -1.05, "hydrogen_bonds_accepted": 1, "angle_from_the_leaving_atom": 89}]}, {"from": "intermediate 1", "to": "intermediate 5", "point": "saddle 7", "what": "Between the two ends of its descents, H30 moves from O11 to N3.", "unstable_mode_per_cm": "818i", "that_mode_mostly_changes": ["O11–H30", "N3–H30"], "free_energy_at_25_C_kJ_per_mol": {"ωB97M-V": -40.8, "PBE0-D3(BJ)": -50.8, "r²SCAN-D4": -56.7, "LC-ωPBE-D3(BJ)": -50.9, "ωB97M-V in C-PCM": -21.6}, "energy_without_thermal_terms_by_ωB97M-V_kJ_per_mol": -124.9, "note": "By ωB97M-V, with the thermal terms, it lies under a neighbouring minimum, and so is no barrier from that side.", "centre": "Si2", "centre's_charge": 1.79, "centre's_neighbours": [{"atoms": "Si2–N7", "group": "NH₃, which leaves", "length_ang": 1.851, "bond_order": 0.57, "charge": -0.79, "hydrogen_bonds_accepted": 0}, {"atoms": "Si2–N1", "group": "NH₃", "length_ang": 1.947, "bond_order": 0.48, "charge": -0.78, "hydrogen_bonds_accepted": 0, "angle_from_the_leaving_atom": 87}, {"atoms": "Si2–N3", "group": "NH₂(Si)", "length_ang": 1.794, "bond_order": 0.65, "charge": -1.04, "hydrogen_bonds_accepted": 0, "angle_from_the_leaving_atom": 116}, {"atoms": "Si2–N5", "group": "NH(Si)", "length_ang": 1.706, "bond_order": 0.85, "charge": -1.16, "hydrogen_bonds_accepted": 0, "angle_from_the_leaving_atom": 120}, {"atoms": "Si2–F8", "group": "F", "length_ang": 1.706, "bond_order": 0.48, "charge": -0.61, "hydrogen_bonds_accepted": 0, "angle_from_the_leaving_atom": 88}], "other_changing_bonds": [{"atoms": "N3–H30", "length_ang": 1.234, "bond_order": 0.48}, {"atoms": "O11–H30", "length_ang": 1.283, "bond_order": 0.36}]}], "net_reaction": {"about": "That bond's reaction with the neutral reagent, between separate molecules in the continuum with no explicit water, each at 1 mol/L but for water, which is pure. Against eight measured equilibria, ωB97M-V's net reactions are 28 kJ/mol (109%) too favourable for the four in which HF replaces a borate's OH, and 6 (47%) off on average for the rest. Against the NBS tables (Wagman et al., J. Phys. Chem. Ref. Data 11, Suppl. 2, 1982), ωB97M-V in SMD hydrates a lone HF 14 kJ/mol (43%) too weakly, and a water 4 kJ/mol (16%) too strongly, which by itself makes the side with HF too high.", "smiles": "F + N[Si](N)(N[SiH3])N[SiH3] >> N + N[Si](F)(N[SiH3])N[SiH3]", "free_energy_at_25_C_kJ_per_mol": {"ωB97M-V": -92.9, "PBE0-D3(BJ)": -88.8, "r²SCAN-D4": -96.0, "LC-ωPBE-D3(BJ)": -90.0, "CCSD(T)": -91.0, "ωB97M-V in C-PCM": -95.4}, "energy_without_thermal_terms_by_ωB97M-V_kJ_per_mol": -88.1}, "other_saddles_or_held_points": {"about": "These are the structures' own B3LYP-D4 energies, with no thermal terms, above the reactants' complex. None is on the paths above.", "list": [{"between": ["intermediate 4", "intermediate 3"], "is_a_saddle": true, "energy_kJ_per_mol": -45.7, "changing_bonds_ang": ["N–H 1.36", "O–H 1.16"]}, {"between": ["intermediate 2", "an adduct"], "is_a_saddle": true, "energy_kJ_per_mol": -9.4, "changing_bonds_ang": ["N–H 1.34", "O–H 1.18"]}, {"between": ["intermediate 1", "an adduct"], "is_a_saddle": true, "energy_kJ_per_mol": -2.9, "changing_bonds_ang": ["N–H 1.51", "O–H 1.24", "O–H 1.07", "O–H 1.17"]}, {"between": ["intermediate 5", "an adduct"], "is_a_saddle": true, "energy_kJ_per_mol": 2.5, "changing_bonds_ang": ["Si–O 2.93"]}, {"between": ["intermediate 3", "intermediate 1"], "is_a_saddle": true, "energy_kJ_per_mol": 11.7, "changing_bonds_ang": ["Si–O 2.84", "N–H 1.11", "O–H 1.50"]}, {"between": ["the reactants' complex", "an adduct"], "is_a_saddle": true, "energy_kJ_per_mol": 34.9, "changing_bonds_ang": ["Si–F 2.27"]}]}, "starts_in_the_search": 8568, "series": ["Si–NH₂, with NH₂ or NHSiH₃ on the centre, in which what changes is the number of NHSiH₃ groups on the centre", "Si(NHSiH₃)₂(NH₂)–NH₂ with each etchant"], "structures_ang": {"the separate cluster": ["N -2.078 -1.458 -0.126", "Si -0.740 -0.382 -0.084", "N -0.831 1.268 -0.572", "N 0.408 -1.050 -1.188", "Si 1.712 -0.251 -1.990", "N -0.308 -0.267 1.584", "Si 0.581 0.983 2.375", "H -2.837 -1.350 0.543", "H -2.434 -1.792 -1.020", "H -0.946 1.498 -1.558", "H -1.343 1.936 0.000", "H 0.391 -2.064 -1.290", "H 2.580 0.507 -1.050", "H 2.537 -1.284 -2.667", "H 1.243 0.717 -3.017", "H -0.499 -1.092 2.153", "H 1.868 1.288 1.695", "H -0.177 2.261 2.452", "H 0.874 0.532 3.760"], "the reactants' complex": ["N 0.183 1.472 0.097", "Si -0.754 0.494 -1.095", "N 0.148 0.473 -2.513", "Si -0.313 0.080 -4.153", "N -2.349 1.000 -1.261", "Si -3.054 2.215 -2.302", "N -0.797 -1.108 -0.264", "F -0.697 1.076 2.520", "O 1.432 -1.653 1.111", "P 1.448 -1.735 2.630", "O 1.310 -0.273 3.245", "O 2.656 -2.374 3.240", "O 0.147 -2.533 3.114", "O 2.845 0.397 0.173", "O 4.774 -0.767 2.161", "O -2.012 -1.130 2.275", "H 1.197 1.203 0.122", "H -0.190 1.366 1.099", "H 1.149 0.655 -2.390", "H -1.771 -0.174 -4.144", "H 0.408 -1.129 -4.621", "H 0.004 1.207 -5.061", "H -3.010 0.580 -0.600", "H -1.967 2.728 -3.166", "H -3.626 3.321 -1.497", "H -4.128 1.621 -3.131", "H -1.023 -1.872 -0.914", "H -1.489 -1.157 0.518", "H 3.183 0.221 -0.718", "H 0.128 -1.360 0.218", "H 0.508 0.273 2.946", "H 0.150 2.474 -0.131", "H -2.893 -1.174 2.675", "H 2.390 -0.443 0.458", "H 4.117 -1.366 2.578", "H 4.253 -0.285 1.490", "H -1.649 -0.218 2.459", "H -0.709 -2.105 2.832"], "saddle 1": ["N 0.505 1.599 -0.319", "Si -0.806 0.787 -1.284", "N -0.337 0.864 -2.914", "Si 0.958 0.104 -3.802", "N -2.303 1.516 -1.067", "Si -3.253 2.008 0.320", "N -0.702 -0.965 -0.825", "F -1.300 0.594 1.328", "O 1.265 -1.746 0.824", "P 1.124 -1.686 2.339", "O 0.646 -0.221 2.755", "O 2.340 -2.026 3.139", "O -0.062 -2.664 2.782", "O 2.858 0.114 -0.217", "O 4.437 -0.400 2.183", "O -2.303 -1.776 1.597", "H 0.682 2.549 -0.670", "H 1.432 1.091 -0.341", "H -0.810 1.607 -3.435", "H 0.468 -0.321 -5.134", "H 1.389 -1.070 -3.007", "H 2.114 1.016 -3.989", "H -2.760 1.748 -1.952", "H -2.538 2.926 1.232", "H -3.896 0.898 1.055", "H -4.355 2.792 -0.306", "H -0.636 -1.576 -1.648", "H -1.545 -1.267 -0.310", "H 3.252 -0.163 -1.059", "H 0.107 -1.238 -0.175", "H -0.131 0.128 2.213", "H 0.216 1.669 0.666", "H -3.170 -1.865 2.018", "H 2.343 -0.672 0.116", "H 3.756 -0.993 2.575", "H 4.036 -0.129 1.334", "H -2.080 -0.808 1.611", "H -0.942 -2.423 2.369"], "intermediate 1": ["N 1.845 1.265 0.794", "Si 1.528 0.195 -0.818", "N 3.000 0.711 -1.526", "Si 3.612 0.276 -3.092", "N 1.264 -1.214 0.173", "Si 1.022 -2.822 -0.477", "N 0.040 1.271 -1.146", "F 1.084 -0.681 -2.223", "O -2.872 0.297 2.921", "P -1.731 0.394 1.955", "O -0.994 -1.034 1.976", "O -0.721 1.494 2.148", "O -2.249 0.537 0.443", "O -3.950 -1.345 -0.236", "O -4.804 -1.501 2.339", "O -0.493 3.628 0.469", "H -4.320 -1.536 0.666", "H -4.609 -2.327 2.806", "H -4.099 -0.863 2.629", "H 3.807 -1.187 -3.247", "H 4.933 0.942 -3.229", "H 2.737 0.740 -4.197", "H 1.755 -1.218 1.070", "H -0.293 -2.922 -1.149", "H 1.032 -3.741 0.689", "H 2.085 -3.254 -1.417", "H 2.614 0.888 1.358", "H 0.062 2.230 -0.747", "H -0.120 1.362 -2.155", "H 1.006 1.305 1.407", "H 2.095 2.237 0.586", "H -0.828 0.859 -0.749", "H -2.887 -0.189 0.148", "H -0.637 2.933 1.158", "H -3.487 -2.154 -0.501", "H -0.246 -1.084 1.329", "H 3.618 1.311 -0.981", "H 0.205 4.196 0.827"], "saddle 2": ["N -1.099 1.103 -0.142", "Si 0.307 1.790 -1.061", "N 1.063 2.986 -0.145", "Si 2.681 3.080 0.493", "N 1.261 0.593 -1.751", "Si 1.389 0.021 -3.388", "N 1.581 -0.031 1.197", "F -0.497 2.485 -2.284", "O 0.558 -2.681 -1.432", "P -0.643 -2.660 -0.365", "O -0.120 -2.642 1.036", "O -1.378 -4.084 -0.537", "O -1.553 -1.552 -0.818", "O -3.741 -1.104 0.793", "O -1.816 -1.373 2.815", "O -1.189 1.265 2.664", "H -1.243 0.084 -0.372", "H -1.980 1.576 -0.382", "H 0.446 3.745 0.159", "H 3.550 2.161 -0.273", "H 2.742 2.731 1.934", "H 3.166 4.475 0.344", "H 1.698 0.007 -1.035", "H 0.153 -0.648 -3.866", "H 1.659 1.164 -4.296", "H 2.517 -0.935 -3.442", "H 2.568 -0.285 1.272", "H -1.006 1.179 0.901", "H -4.391 -1.816 0.695", "H 1.258 -3.323 -1.225", "H -1.158 -1.843 2.248", "H 1.359 0.501 2.039", "H -1.802 -4.211 -1.403", "H -3.027 -1.315 0.143", "H -1.362 0.298 2.817", "H -2.602 -1.309 2.227", "H 1.050 -0.905 1.253", "H -0.401 1.473 3.188"], "the products' complex": ["N 0.953 2.336 -0.039", "Si 0.031 1.614 -1.298", "N 0.914 0.277 -1.869", "Si 0.616 -0.721 -3.252", "N -1.559 1.320 -0.730", "Si -3.081 1.542 -1.541", "N 1.538 -3.302 1.464", "F -0.201 2.619 -2.558", "O -0.828 0.723 3.347", "P -0.071 -0.333 2.418", "O 0.407 -1.461 3.282", "O -0.942 -0.674 1.235", "O 1.247 0.438 1.904", "O 2.837 -1.082 0.166", "O -0.793 -2.983 -0.135", "O -1.953 2.644 1.878", "H 0.531 3.136 0.437", "H 1.930 2.552 -0.244", "H 1.635 -0.081 -1.229", "H 0.230 -2.104 -2.858", "H 1.816 -0.830 -4.119", "H -0.498 -0.114 -4.017", "H -1.540 0.534 -0.053", "H -3.223 0.705 -2.761", "H -3.231 2.962 -1.941", "H -4.157 1.173 -0.590", "H 2.237 -2.710 0.976", "H 1.945 -4.197 1.748", "H 2.397 -0.516 0.838", "H -1.262 1.465 2.829", "H -1.807 2.339 0.954", "H 1.088 1.169 1.223", "H -1.470 3.483 1.944", "H 3.777 -0.851 0.214", "H -0.559 -2.772 -1.052", "H -0.870 -2.103 0.322", "H 1.187 -2.761 2.288", "H 0.730 -3.438 0.819"], "saddle 3": ["N 1.353 0.236 -1.138", "Si -0.381 1.075 -1.325", "N -0.314 1.484 -3.006", "Si -0.881 0.505 -4.304", "N -1.154 -0.492 -1.264", "Si -2.753 -1.081 -0.986", "N -2.037 1.987 -0.869", "F 0.348 2.407 -0.625", "O 2.169 -1.154 1.228", "P 1.261 -2.133 1.929", "O 1.755 -2.368 3.432", "O 1.561 -3.568 1.268", "O -0.211 -1.834 1.902", "O 1.664 -0.074 4.777", "O -0.635 0.824 1.355", "O 1.984 1.278 2.414", "H 2.096 0.927 -1.268", "H 1.500 -0.477 -1.859", "H 0.112 2.374 -3.260", "H -0.196 -0.814 -4.377", "H -0.612 1.235 -5.570", "H -2.340 0.228 -4.231", "H -0.496 -1.271 -1.276", "H -2.822 -2.481 -1.470", "H -3.745 -0.254 -1.721", "H -3.160 -1.060 0.445", "H -1.934 2.992 -1.036", "H -2.250 1.875 0.129", "H -2.858 1.691 -1.407", "H 2.707 1.890 2.213", "H 1.541 -0.233 -0.227", "H 0.937 -4.262 1.538", "H 1.719 -1.535 3.993", "H 2.417 0.039 5.377", "H 0.183 1.204 1.728", "H -0.550 -0.142 1.542", "H 1.836 0.541 4.022", "H 2.185 0.439 1.924"], "intermediate 2": ["N 1.420 0.602 -0.583", "Si -0.249 0.968 0.367", "N 0.491 2.310 1.280", "Si 0.341 3.984 0.938", "N 0.039 -0.348 1.597", "Si 0.516 -0.063 3.246", "N -2.040 1.319 1.091", "F -0.688 2.004 -0.927", "O -0.365 -2.861 -0.704", "P 1.108 -3.155 -0.504", "O 1.585 -4.564 -0.554", "O 1.591 -2.494 0.864", "O 1.819 -2.261 -1.659", "O -1.247 -2.836 -3.302", "O -1.082 -0.353 -0.700", "O -1.486 -0.129 -3.276", "H 1.636 1.375 -1.217", "H 2.204 0.539 0.073", "H 1.315 2.090 1.839", "H 0.989 4.442 -0.326", "H 0.977 4.752 2.044", "H -1.088 4.387 0.853", "H -0.730 -1.025 1.587", "H -0.410 0.815 4.011", "H 0.570 -1.377 3.938", "H 1.867 0.548 3.280", "H -2.002 1.561 2.085", "H -2.501 2.101 0.616", "H -2.666 0.514 1.001", "H -1.413 -1.109 -3.418", "H 1.445 -0.261 -1.141", "H 1.087 -1.649 1.114", "H -0.806 -1.325 -0.654", "H -2.088 -3.314 -3.361", "H -1.225 -0.144 -1.676", "H 2.784 -2.370 -1.700", "H -0.957 -2.930 -2.361", "H -0.740 0.258 -3.760"], "saddle 4": ["N -0.966 -1.648 -0.191", "Si 0.233 -0.465 0.846", "N 1.582 -0.840 -0.370", "Si 3.120 -0.005 -0.165", "N 1.156 0.609 1.925", "Si 1.786 0.227 3.475", "N -1.439 -0.176 1.924", "F 0.557 -1.820 1.822", "O -0.985 0.797 -2.577", "P -0.166 -0.086 -3.517", "O -1.030 -1.465 -3.551", "O 1.196 -0.453 -2.845", "O 0.039 0.421 -4.908", "O -3.238 -0.089 -1.340", "O -0.299 0.949 -0.174", "O -1.554 2.957 0.937", "H -1.301 -2.414 0.401", "H -0.507 -2.095 -0.989", "H 1.754 -1.851 -0.390", "H 2.925 1.453 -0.308", "H 3.991 -0.461 -1.284", "H 3.837 -0.322 1.091", "H 1.147 1.602 1.702", "H 2.434 1.450 4.023", "H 0.746 -0.200 4.456", "H 2.803 -0.856 3.450", "H -2.312 -0.117 1.391", "H -2.493 2.963 0.693", "H -1.367 0.693 2.459", "H -1.564 -0.927 2.610", "H -1.805 -1.178 -0.572", "H 1.287 -0.616 -1.716", "H -2.518 0.255 -1.922", "H -3.814 -0.600 -1.928", "H -0.777 1.730 0.241", "H -0.568 0.881 -1.178", "H -0.673 -2.124 -4.168", "H -1.216 3.819 0.646"], "intermediate 3": ["N -0.535 -2.074 -0.774", "Si -0.834 -0.141 -0.980", "N -0.662 -0.235 -2.742", "Si 0.771 0.044 -3.636", "N -1.100 -0.073 1.006", "Si -2.699 -0.533 1.686", "N -1.263 1.773 -1.018", "F -2.515 -0.464 -1.053", "O 2.748 -0.028 2.356", "P 2.529 -1.449 1.911", "O 2.512 -1.549 0.318", "O 3.436 -2.519 2.423", "O 0.987 -1.764 2.345", "O -0.596 2.760 1.728", "O 0.848 0.155 -0.738", "O 1.890 2.045 0.965", "H 0.272 -2.353 -1.338", "H -1.337 -2.592 -1.144", "H -1.496 -0.462 -3.280", "H 1.345 1.407 -3.450", "H 0.440 -0.095 -5.083", "H 1.871 -0.919 -3.347", "H -0.363 -0.642 1.456", "H -2.561 -0.490 3.161", "H -3.706 0.454 1.256", "H -3.022 -1.910 1.265", "H -2.187 1.911 -1.436", "H -1.261 2.274 -0.120", "H -0.598 2.264 -1.623", "H 2.272 1.296 1.509", "H -0.360 -2.435 0.168", "H -0.887 0.886 1.338", "H 1.875 -0.898 -0.125", "H -0.701 2.878 2.683", "H 1.139 0.944 -0.229", "H 0.746 -2.701 2.250", "H 0.371 2.624 1.573", "H 2.632 2.615 0.717"], "saddle 5": ["N 1.659 0.463 1.517", "Si 0.251 0.891 0.320", "N -1.084 0.489 1.387", "Si -1.541 1.426 2.788", "N -0.877 1.576 -1.141", "Si -0.204 2.420 -2.598", "N 2.670 1.703 -1.261", "F 0.580 2.485 0.629", "O 1.493 -2.158 2.522", "P 0.355 -2.980 1.977", "O 0.470 -2.981 0.360", "O 0.184 -4.395 2.412", "O -1.029 -2.210 2.262", "O -1.142 -1.018 -2.515", "O 0.653 -0.452 -0.583", "O -1.837 -3.296 -1.193", "H 2.566 0.557 1.052", "H 1.608 -0.515 1.885", "H -1.906 0.168 0.866", "H -0.321 1.660 3.596", "H -2.142 2.742 2.446", "H -2.528 0.649 3.574", "H -1.447 0.791 -1.494", "H 0.509 3.625 -2.142", "H 0.660 1.467 -3.313", "H -1.373 2.787 -3.427", "H 2.784 1.130 -2.099", "H 3.488 1.508 -0.678", "H 2.773 2.676 -1.558", "H -1.049 -3.326 -0.605", "H 1.691 1.088 2.328", "H -1.547 2.212 -0.689", "H 0.645 -2.069 0.002", "H -0.850 -1.195 -3.422", "H 0.100 -0.650 -1.382", "H -0.996 -1.247 2.012", "H -1.446 -1.888 -2.149", "H -1.820 -4.131 -1.684"], "intermediate 4": ["N 1.618 2.096 -0.534", "Si 0.504 0.639 -1.187", "N -0.731 -0.749 -1.769", "Si -1.673 -0.456 -3.281", "N 1.092 -0.486 0.251", "Si 2.455 -1.640 -0.038", "N -0.885 1.318 -0.031", "F -0.073 1.672 -2.401", "O -0.893 -2.263 1.298", "P -2.423 -1.652 1.533", "O -3.360 -2.829 1.683", "O -2.615 -0.852 0.242", "O -2.336 -0.771 2.777", "O 1.805 1.355 2.342", "O 1.767 0.009 -2.144", "O -0.802 1.350 2.965", "H 1.849 2.050 0.471", "H 2.509 2.109 -1.040", "H -0.567 -2.762 2.064", "H -2.600 0.661 -3.027", "H -0.738 -0.192 -4.390", "H -2.430 -1.702 -3.539", "H 0.308 -1.059 0.632", "H 3.690 -0.890 -0.319", "H 2.598 -2.368 1.245", "H 2.072 -2.588 -1.099", "H -1.650 0.618 0.117", "H -0.598 1.577 0.925", "H -1.317 2.151 -0.440", "H -1.389 0.531 2.903", "H 1.182 3.010 -0.693", "H 1.369 0.104 1.066", "H -0.193 -1.614 -1.891", "H 0.890 1.349 2.725", "H 1.814 0.332 -3.054", "H -1.433 -0.964 -1.012", "H 2.388 0.983 3.019", "H -1.204 1.924 3.632"], "intermediate 5": ["N -1.059 0.708 0.064", "Si 0.640 1.133 -0.501", "N 1.401 2.564 0.010", "Si 1.306 4.137 -0.737", "N 1.479 -0.053 -1.631", "Si 1.626 0.362 -3.398", "N 1.308 0.104 0.992", "F -0.053 1.879 -1.863", "O 0.379 -2.429 -1.627", "P -0.505 -2.711 -0.410", "O 0.269 -2.526 0.894", "O -1.011 -4.254 -0.500", "O -1.800 -1.902 -0.445", "O -3.578 -2.157 1.549", "O -1.237 -1.929 3.071", "O -0.860 0.735 2.899", "H -1.753 1.332 -0.361", "H -1.151 0.789 1.102", "H 1.966 2.535 0.858", "H -0.087 4.643 -0.795", "H 1.861 4.141 -2.111", "H 2.113 5.048 0.112", "H 2.418 -0.268 -1.267", "H 0.296 0.210 -4.011", "H 2.186 1.717 -3.531", "H 2.568 -0.646 -3.929", "H 0.997 -0.899 0.987", "H -1.370 -0.282 -0.172", "H -2.961 -2.058 0.772", "H 0.991 -1.050 -1.605", "H -0.652 -2.181 2.306", "H 2.333 0.097 1.039", "H -0.285 -4.897 -0.441", "H -4.122 -1.356 1.545", "H -1.040 -0.231 3.066", "H -2.140 -2.022 2.693", "H 0.975 0.492 1.886", "H -1.449 1.226 3.491"], "saddle 6": ["N -1.012 -0.384 2.008", "Si -0.198 1.078 1.051", "N 1.383 0.292 1.141", "Si 2.563 0.384 2.391", "N 0.169 1.867 -0.478", "Si 1.829 2.097 -0.987", "N -2.068 1.632 0.820", "F -0.013 2.112 2.312", "O -2.593 -1.514 -2.292", "P -1.170 -1.150 -1.989", "O -0.879 0.328 -2.536", "O -0.246 -2.103 -2.870", "O -0.732 -1.179 -0.542", "O 1.086 -2.978 0.339", "O -4.023 -0.086 -0.460", "O 2.266 -2.153 -2.003", "H 0.333 -2.401 0.052", "H -4.671 0.465 -0.923", "H -3.587 -0.623 -1.170", "H 2.083 -0.157 3.697", "H 2.985 1.785 2.640", "H 3.745 -0.412 1.975", "H -0.449 2.617 -0.795", "H 2.719 2.695 0.035", "H 1.746 3.060 -2.121", "H 2.440 0.855 -1.512", "H -0.344 -0.813 2.655", "H -2.537 1.755 1.724", "H -2.150 2.539 0.351", "H -1.864 -0.185 2.542", "H -1.239 -1.093 1.294", "H -2.672 0.974 0.279", "H 2.008 -2.484 -1.107", "H 0.725 -2.083 -2.610", "H 0.764 -3.887 0.248", "H -0.476 0.897 -1.818", "H 1.504 -0.502 0.512", "H 2.574 -1.244 -1.854"], "saddle 7": ["N 0.553 -1.292 -1.312", "Si 1.077 0.440 -0.593", "N 0.464 -0.051 1.021", "Si 1.180 0.709 2.481", "N 2.697 0.237 -1.087", "Si 3.984 1.405 -0.982", "N -0.160 1.196 -1.744", "F 1.374 2.009 0.004", "O -2.685 0.942 -0.827", "P -2.899 1.193 0.669", "O -1.975 0.278 1.515", "O -2.257 2.662 0.986", "O -4.330 1.150 1.117", "O 0.364 -2.962 1.194", "O -2.311 -1.616 -1.515", "O -2.322 -2.460 1.131", "H 0.908 -1.433 -2.265", "H -0.476 -1.447 -1.369", "H 0.499 -1.084 1.137", "H 0.833 -0.199 3.598", "H 0.569 2.033 2.693", "H 2.648 0.802 2.347", "H 2.967 -0.646 -1.518", "H 4.300 1.784 0.415", "H 5.179 0.762 -1.583", "H 3.680 2.644 -1.740", "H 0.020 2.197 -1.870", "H -0.168 0.777 -2.682", "H -1.166 1.116 -1.381", "H -0.744 0.145 1.179", "H 0.920 -2.068 -0.747", "H -2.703 3.381 0.511", "H -0.625 -2.890 1.240", "H 0.640 -3.298 2.060", "H -2.559 -0.671 -1.316", "H -2.770 -1.854 -2.334", "H -2.276 -1.516 1.409", "H -2.423 -2.376 0.158"]}, "run_times": ["search by a learned potential (OrbMol-v2) plus a model of solvation (38 atoms): 1,304 s on 32 vCPUs (AMD EPYC).", "convergence of saddles, with the descents to their ends, by B3LYP-D4 in C-PCM water, in PySCF, 14 runs (38 atoms): 815 to 2,729 s each on 16 vCPUs (AMD EPYC, Intel Xeon).", "relaxation of the lowest candidates by B3LYP-D4 in C-PCM water, in PySCF, 8 runs (38 atoms): 91 to 1,295 s each on 16 vCPUs (AMD EPYC, Intel Xeon).", "vibrations by B3LYP-D4 in C-PCM water, in PySCF, 28 runs (38 atoms): 872 to 1,983 s each on 32 vCPUs (AMD EPYC, Intel Xeon).", "def2-TZVPD single points in PySCF, in four functionals in SMD water, and in ωB97M-V also in C-PCM and a vacuum, 19 runs (38 atoms): 1,202 to 2,004 s each on 8 vCPUs (AMD EPYC, Intel Xeon).", "search by a learned potential (OrbMol-v2) plus a model of solvation, 4 runs (17 to 19 atoms): 206 to 689 s each on 16 vCPUs (AMD EPYC, Intel Xeon).", "relaxation of the lowest candidates by B3LYP-D4 in C-PCM water, in PySCF, 4 runs (17 to 19 atoms): 163 to 320 s each on 8 vCPUs (AMD EPYC, Intel Xeon).", "vibrations by B3LYP-D4 in C-PCM water, in PySCF, 4 runs (17 to 19 atoms): 234 to 307 s each on 16 vCPUs (AMD EPYC, Intel Xeon).", "def2-TZVPD single points in PySCF, in four functionals in SMD water, and in ωB97M-V also in C-PCM and a vacuum, 6 runs (2 to 19 atoms): 11 to 429 s each on 4 vCPUs (AMD EPYC).", "search by a learned potential (OrbMol-v2) plus a model of solvation, 2 runs (2 to 4 atoms): 11 to 14 s each on 4 vCPUs (AMD EPYC).", "relaxation of the lowest candidates by B3LYP-D4 in C-PCM water, in PySCF, 2 runs (2 to 4 atoms): 12 to 19 s each on 4 vCPUs (AMD EPYC, Intel Xeon).", "vibrations by B3LYP-D4 in C-PCM water, in PySCF, 2 runs (2 to 4 atoms): 7 to 12 s each on 4 vCPUs (AMD EPYC)."]}